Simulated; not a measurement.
{"formula": "KPa(AsO4)2", "space_group": "P-3m1", "property": "effective masses", "method": {"name": "r²SCAN without spin–orbit coupling or phonons, as the bare bands' conductivity masses, averaged over each edge's carriers at 300 K", "program": "The DFT code and BoltzTraP2 26.3.1"}, "notes": ["A carrier's mass is the harmonic mean over directions.", "The distance to the next band is the least at one k-point, among the states within 0.1 eV of the edge.", "A density-of-states mass gives the effective density of states at 300 K, and can lie under the conductivity mass where a band isn't parabolic.", "Values are capped at 50 mₑ. A heavier mass is only rough, and the interpolation's noise can make it far too light.", "In reality an actinide's 5f bands are much changed by spin–orbit coupling and by correlation, which are left out, so the figures for any edge that is made of them are only a rough guide.", "The remaining notes are on the crystal's structure and ground state.", "Few compounds of Pa have been made, so a missing competing phase is likelier than usual.", "Where empty 5f levels set the gap, that in r²SCAN can be far narrower than a hybrid functional's, and we haven't tested it against measurement.", "With spin–orbit coupling a gap in r²SCAN is usually too narrow, so it needn't be nearer the real one than the gap without."], "caution": "Some of these results are doubtful; see the notes after them.", "structure": {"cell": {"a": 5.655, "c": 7.505}, "sites": [["K", "1a", 0, 0, 0], ["Pa", "1b", 0, 0, 0.5], ["As", "2d", "1/3", "2/3", 0.2303], ["O", "2d", "1/3", "2/3", 0.0138], ["O", "6i", 0.1741, 0.8259, 0.3246]], "relaxed_in": "r²SCAN", "starting_structure": "a calculated one from the Alexandria database"}, "values": {"electron_mass_mₑ": "over 50", "electron_masses_by_direction_mₑ": {"in the ab plane": "over 50", "along c": "over 50"}, "electron_density_of_states_mass_mₑ": 21, "effective_density_of_conduction_states_at_300_K_per_cm3": 2.4e+21, "conduction_bottom_at": "A", "distance_to_the_next_conduction_band_eV": 0.31, "hole_mass_mₑ": 5.6, "hole_masses_by_direction_mₑ": {"in the ab plane": 5.8, "along c": 5.3}, "hole_density_of_states_mass_mₑ": 15, "effective_density_of_valence_states_at_300_K_per_cm3": 1.4e+21, "valence_top_at": "L", "distance_to_the_next_valence_band_eV": 0.0}, "ground_state": {"method": "r²SCAN", "program": "dft", "energy_above_hull_meV_per_atom": 19, "magnetic_order": "none"}, "notes_on_the_results": {"notes": ["Electrons, whose edge lies at A: 57 mₑ in the ab plane and 280 along c, with a harmonic mean of 77. Their density-of-states mass, with all bands and valleys, is 20.8 mₑ. At the edge's own wavevector, the next band lies 0.53 eV higher. Among the states within 0.1 eV of the edge, that vertical distance falls to about 0.31 eV.", "With spin–orbit coupling the valence top is at Γ, so the holes' masses may differ from these."], "on_the_method": {"known_error": "We have no test on bands as narrow as its electrons' and holes', whose masses depend strongly on the functional, and whose real carriers often hop as small polarons."}}, "run_times": {"this_property": ["r²SCAN single point with band energies (12 atoms, 48 k-points, bands at 38 k-points): 9 s on 4 vCPUs (Intel Xeon).", "r²SCAN single point with band energies, 4 runs (12 atoms, 48 k-points): from 8 s (bands at 93 k-points) to 15 s (bands at 320 k-points) on 16 vCPUs (Intel Xeon), summing to 49 s.", "BoltzTraP2, band interpolation and Boltzmann transport (12 atoms, 6 bands, 318 irreducible k-points): 6 s on 4 vCPUs (Intel Xeon).", "Together these used 14 vCPU-minutes."]}}